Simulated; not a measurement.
{"formula": "Cs2As2OF10", "space_group": "P2_1/m", "property": "band gap under pressure", "method": {"name": "r²SCAN, from cells of slightly less and more volume with the shape and atoms relaxed, at 0 K", "program": "dft", "known_error": "In our tests of r²SCAN on nine mostly stiff crystals without moments, the gap's dE/d ln V was on average 1.0 eV from the measured one and its dE/dP 7 meV per GPa, though a soft crystal's error per GPa can be many times that."}, "notes": ["The remaining notes are on the crystal's structure and ground state.", "The gap of a halide in r²SCAN is typically 25 to 35% too narrow, by our tests."], "caution": "Some of these results are doubtful; see the notes after them.", "structure": {"cell": {"a": 5.596, "b": 10.686, "c": 9.134, "beta": 104.79}, "sites": [["Cs", "4f", 0.1812, 0.0138, 0.2536], ["As", "2e", 0.2747, 0.25, 0.6147], ["As", "2e", 0.4885, 0.25, 0.981], ["O", "2e", 0.5037, 0.25, 0.7888], ["F", "2e", 0.0215, 0.25, 0.6923], ["F", "2e", 0.0658, 0.25, 0.4344], ["F", "2e", 0.4872, 0.25, 0.173], ["F", "2e", 0.5115, 0.25, 0.5226], ["F", "4f", 0.2664, 0.0846, 0.6079], ["F", "4f", 0.2623, 0.133, 0.9528], ["F", "4f", 0.2809, 0.6352, 0.9778]], "relaxed_in": "r²SCAN", "starting_structure": "a calculated one from the Materials Project"}, "values": {"gap_slope_with_pressure_meV_per_GPa": 29.1, "gap_slope_with_log_volume_eV": -0.37, "least_direct_gap_slope_with_log_volume_eV": -0.35, "hydrostatic_bulk_modulus_GPa": 12.7}, "ground_state": {"method": "r²SCAN", "program": "dft", "energy_above_hull_meV_per_atom": 3, "band_gap_eV": 5.37, "magnetic_order": "none"}, "notes_on_the_results": {"notes": ["With 2% less and more volume (steps of 0.02 in ln V), and the shape and atoms relaxed, the pressure changes by +0.27 and −0.23 GPa, which is a bulk modulus of 12.7 GPa. Each 1% of volume changes a by 0.45%, b by 0.25% and c by 0.16%, and the angles too.", "The r²SCAN gap changes by +7 meV when squeezed and by −7 meV when stretched, so dE/d ln V is −0.37 eV and dE/dP is 29.1 meV per GPa.", "The least direct gap changes by +7 meV when squeezed and by −7 meV when stretched, so its dE/d ln V is −0.35 eV and its dE/dP is 28.0 meV per GPa.", "Its elastic constants didn't settle whether the structure is mechanically stable, and these results are for it with its symmetry kept.", "A slope of under 1 eV in the volume is within the method's error, so even its sign is unsure."]}, "run_times": {"this_property": ["r²SCAN relaxation in a fixed cell, 9 runs (30 atoms, 84 k-points): from 23 s (3 steps) to 49 s (5 steps) on 16 vCPUs, summing to 5.7 min.", "r²SCAN single point with band energies, 3 runs (30 atoms): from 15 s (24 k-points, bands at 29 k-points) to 24 s (20 k-points, bands at 74 k-points) on 16 vCPUs (AMD EPYC), summing to 55 s.", "Together these used 1.8 vCPU-hours."]}}